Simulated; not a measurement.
{"formula": "CsNaZnBr4", "space_group": "P2_1/m", "property": "orbital make-up of the electronic states", "method": {"name": "r²SCAN+rVV10, with Löwdin's projections of the states", "program": "our DFT code", "known_error": "In our tests on 61 crystals, our DFT code and VASP agreed within 0.05 eV on a centre and 1 point on a share nine times in ten, but another choice of orbitals often changes a share by 10 to 60% of itself, and typically moves a centre by 0.1 eV, or by 0.3 for an early metal's d and 0.7 for a metal's p."}, "notes": ["Our DFT code projects the states on free atoms' orbitals, made orthogonal by Löwdin's method, and our own script averages over energy, so counts and shares are approximate.", "A shell's centre is the mean energy of the middle 80% of its filled states, over all its element's atoms, and its marks are the means around their 10% and 90% points. Its count includes its share of the bonds, so a formally empty shell has one too.", "In our tests against measurement (in arXiv:1505.05245 and arXiv:2007.11150), r²SCAN put the d states of Zn and Cd 1.6 to 3.2 eV too high.", "Energies are from the valence-band top, and states are counted down to −17 eV. A shell may have gaps between its marks, so its centre is a mean and needn't be a level. Weight in a distant band can pull a mark far out, and the centre too.", "The shares of the highest filled and the lowest empty state are means over any states that are degenerate with them. Those within 0.3 eV can differ, since a flatter band nearby can outweigh that state.", "The empty d shell of Cs isn't projected on, so the other atoms' shares take in part of that weight.", "These states are calculated without spin–orbit coupling, which would split Br 4p and Cs 5p.", "The remaining notes are on the crystal's structure and ground state.", "The gap of a halide in r²SCAN+rVV10 is typically 25 to 35% too narrow, by our tests."], "caution": "Some of these results are doubtful; see the notes after them.", "structure": {"cell": {"a": 6.749, "b": 7.41, "c": 9.635, "beta": 109.84}, "sites": [["Cs", "2e", 0.249, 0.25, 0.4362], ["Na", "2e", 0.2875, 0.25, 0.9531], ["Zn", "2e", 0.7039, 0.25, 0.822], ["Br", "2e", 0.8745, 0.25, 0.6396], ["Br", "2e", 0.9473, 0.25, 0.0663], ["Br", "4f", 0.4677, -0.0048, 0.7839]], "relaxed_in": "r²SCAN+rVV10", "starting_structure": "a calculated one from the Alexandria database"}, "values": {"filled_shells": {"Cs 5p": {"electrons_per_atom": 6.0, "centre_eV": -6.8, "lower_mark_eV": -6.9, "upper_mark_eV": -6.6}, "Zn 3d": {"electrons_per_atom": 10.0, "centre_eV": -5.41, "lower_mark_eV": -5.5, "upper_mark_eV": -4.8}, "Br 4p": {"electrons_per_atom": 5.7, "centre_eV": -1.26, "lower_mark_eV": -3.0, "upper_mark_eV": -0.4}}, "shares_within_0.3_eV_of_the_valence_band_top_percent": {"Br 4p": 97, "Zn 3d": 2, "the rest": 1}, "shares_within_0.3_eV_of_the_conduction_band_bottom_percent": {"Br 4p": 13, "the rest": 87}, "shares_of_the_highest_filled_state_percent": {"Br 4p": 97, "Zn 3d": 3, "the rest": 1}, "shares_of_the_lowest_empty_state_percent": {"Br 4p": 10, "the rest": 90}}, "ground_state": {"method": "r²SCAN+rVV10", "program": "our DFT code", "energy_above_hull_meV_per_atom": 15, "magnetic_order": "none"}, "notes_on_the_results": {"notes": ["The highest energy at which Cs 5p holds most of the states is −6.68 eV, and the next band begins 1.15 eV above that.", "The rest of the states lies in shells that aren't named, such as most elements' outer s, or in no orbital, as between the atoms. At the conduction-band bottom it is so large that the named shells are a poor description. Most metals' empty p shells aren't projected on, so their neighbours' counts and shares take in part of that weight."]}, "run_times": {"this_property": ["Our DFT code, r²SCAN+rVV10 single point with density of states (14 atoms, 48 k-points, 432-point k-mesh for the density of states): 21 s on 16 vCPUs (AMD EPYC)."]}}